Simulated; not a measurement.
{"formula": "SrSi2B2O8", "space_group": "Pnma", "property": "relaxed structure and formation energy", "method": {"name": "r²SCAN", "program": "dft", "known_error": "On oxides and halides in our tests, it missed measured formation enthalpies by 0.07 eV per atom and volumes by 1% on average. Its competing phases and elements may have used any of our builds. Put on one zero, their energies agreed within 0.13 meV per atom in nine of ten, but about one magnetic run in fifty ended in another state."}, "notes": ["A learned potential took the relaxation's first steps, and DFT finished it. No distortion of lower symmetry was looked for, except any that an order of spins or orbitals brings, so the crystal may be unstable against one.", "The hull is built from a list of measured and predicted phases of these elements, in the same method. Most of those were relaxed by a learned potential and then loosely by DFT, which in a few left the potential's cell as it was.", "A label such as O1 counts that element's sites, in the structure's order.", "Our list of phases has no other structure of this formula, so none was compared.", "The gap in r²SCAN is typically 20 to 30% too narrow, by our tests."], "values": {"formation_energy_eV_per_atom": -3.0, "energy_above_hull_meV_per_atom": 0, "cohesive_energy_eV_per_atom": 6.56, "band_gap_eV": 6.27, "gap_is_direct": true, "least_direct_gap_eV": 6.27, "density_g_per_cm3": 3.37, "volume_Å3_per_atom": 11.12, "magnetic_order": "none", "dimensions_of_bonding": 3, "is_polar": false, "nearest_neighbours_Å": {"B–O": 1.45, "Si–O": 1.62, "Sr–O": 2.51}, "neighbours": {"Sr": "9 O (7 at 2.51 to 2.61 and 2 at 3.08 Å) [1 more O at 3.37 Å]", "Si": "4 O (3 at 1.62 and 1 at 1.63 Å) [SiO₄ tetrahedron]", "B": "4 O at 1.45 to 1.50 Å", "O1": "2 B at 1.45 Å (134° apart) and 1 Sr at 2.51 Å", "O2": "2 Si at 1.62 Å (138° apart)", "O3 and O5": "1 B at 1.46 to 1.48 Å, 1 Si at 1.62 Å (B–O–Si 134°) and 1 Sr at 2.59 to 2.61 Å", "O4": "1 B at 1.50 Å, 1 Si at 1.63 Å (B–O–Si 130°) and 2 Sr at 2.60 and 3.08 Å"}, "shortest_distances_of_other_pairs_Å": {"Si–Si": 3.03, "Sr–B": 3.25, "Sr–Si": 3.5}, "lowest_mixture_of_other_formulas": [{"formula": "Sr3Si2B6O16", "space_group": "P-1", "share_of_atoms": 0.692, "formation_energy_eV_per_atom": -2.97, "structure_is_by_analogy": true}, {"formula": "SiO2", "space_group": "P3_221", "share_of_atoms": 0.308, "formation_energy_eV_per_atom": -3.021, "structure_is_from": "the Materials Project"}], "energy_above_that_mixture_meV_per_atom": -14}, "measured": ["Measured at an unlisted temperature: a = 8.155 Å, b = 7.919 Å and c = 8.921 Å (Pautov et al., The Canadian Mineralogist, 2004; COD 9004836). The relaxed volume is 0.3% larger. In the measured cell, the relaxed fractional coordinates put every atom within 0.02 Å of its measured place.", "Measured: volume 11.08 Å³/atom (diffraction)."], "structure": {"cell": {"a": 8.154, "b": 7.93, "c": 8.94}, "sites": [["Sr", "4c", 0.1127, 0.25, 0.0786], ["Si", "8d", 0.0611, 0.059, 0.6914], ["B", "8d", 0.235, 0.0819, 0.4158], ["O", "4c", 0.3048, 0.25, 0.4124], ["O", "4c", 0.4924, 0.25, 0.8268], ["O", "8d", 0.0895, 0.0726, 0.3213], ["O", "8d", 0.1344, 0.0359, 0.8594], ["O", "8d", 0.2007, 0.0176, 0.568]], "relaxed_in": "r²SCAN", "before_relaxation": {"source": "a measured one from the Crystallography Open Database", "space_group": "Pnma", "cell": {"a": 8.155, "b": 7.919, "c": 8.921}, "sites": [["Sr", "4c", 0.1124, 0.25, 0.0784], ["Si", "8d", 0.0611, 0.0591, 0.6916], ["B", "8d", 0.235, 0.0808, 0.4153], ["O", "4c", 0.3049, 0.25, 0.4127], ["O", "4c", 0.4924, 0.25, 0.8277], ["O", "8d", 0.0897, 0.0725, 0.3207], ["O", "8d", 0.1344, 0.0363, 0.8597], ["O", "8d", 0.2002, 0.0167, 0.5688]]}}, "notes_on_the_results": {"notes": ["Through its 9 O, Sr shares edges with 2 Sr, 2 Si and 4 B, and corners with 4 Si and 2 B. Through its 4 O, Si shares an edge with 1 Sr, and corners with 2 Sr, 1 Si (Si–O–Si 138°) and 3 B. Through its 4 O, B shares edges with 2 Sr, and corners with 1 Sr, 3 Si and 1 B (B–O–B 134°).", "The formation energy is relative to fcc Sr (ferromagnetic in r²SCAN, unlike the real metal; the moments lower that metal by about 8 meV per Sr atom), diamond Si, α-rhombohedral B and O₂ molecules.", "The relaxed crystal is itself among the listed phases, one from the Materials Project, and the Materials Project or the COD lists a sample in its space group.", "No moments survive from a start with parallel spins.", "The band gap is direct, at Γ. The valence bands are as high at the zone-boundary point k = (0, 0, 0.5), to within 0.01 eV. Here k is in the reciprocal axes of the conventional cell."]}, "run_times": {"relaxation_and_ground_state": ["The learned potential PET-MAD, first guess at the structure, which DFT may not use (52 atoms): 24 s on 4 vCPUs (Intel Xeon).", "r²SCAN single point, 2 runs (52 atoms): 13 s (3×3×3 k-mesh, spin-polarised) and 18 s (72 k-points) on 16 vCPUs (AMD EPYC).", "r²SCAN relaxation (52 atoms, 3×3×3 k-mesh, 6 steps): 14 s on 16 vCPUs (AMD EPYC).", "r²SCAN single point with band energies, 2 runs (52 atoms, 3×3×3 k-mesh): 14 s (bands at 16 k-points) and 19 s (bands at 43 k-points) on 16 vCPUs (AMD EPYC).", "Together these used 22 vCPU-minutes."]}}